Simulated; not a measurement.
{"film": "amorphous Ga–Zn oxide (Ga:Zn = 1:2)", "defect": "one added H", "method": "Plane-wave PAW DFT in VASP 6.6.1, with the potentials In_d, Ga_d_GW, Zn, O and H, at 450 eV, in a periodic amorphous cell of about 72 metal atoms, made self-consistent at the one k-point (¼, ¼, ¼). Each run begins with a rough one in PBEsol, which in a charged cell gives a BRMIX warning, as it starts from neutral atoms. Every run is a single point at a structure that r²SCAN relaxed in our DFT code, in a cell that a learned potential had quenched. A defect's structure is a minimum from a search about one site. It needn't be the lowest there, nor its charge the stable one. The cell has one defect for about 100 O, and a uniform background cancels any charge. Its O are matched to the perfect film's by the least movement, which also names any vacant site, and a distance from the defect is from the nearest of that site and its H. r²SCAN and LAK are meta-GGAs, and HSE06 is a screened hybrid. A shift is a core electron's binding energy, as XPS sees it, less its element's mean in the perfect cell. An initial-state shift has no hole, and is that of the depth of r²SCAN's 1s level, for the metals too. A shift with the hole comes from the cost in total energy of taking an electron from one atom's O 1s, In 3d, Ga 2p or Zn 2p shell and out of the cell, while the valence electrons relax, without spin, and the atoms and the other core electrons are held. That cost less the 1s level's depth is set against its mean over eight O, or two atoms of that metal, drawn at random from the perfect cell, and the difference is added to the initial-state shift. A defect's cell is aligned with the perfect one on the levels of the half of the atoms that lie furthest from the defect. The atoms described are any hydroxyl's O, the nearest metal to any H on metal and, where electrons are trapped, the nearby metal or pair of metals whose spheres gain most s electrons in r²SCAN. Beside an H, those must also match the metals that hold the electrons in our DFT code. If that leaves no O or no metal, the most changed one is added, which is that within 4 Å whose 1s level the defect moves most, up or down. In, Ga and Zn count as bonded to O within 2.65, 2.35 and 2.5 Å, and to H within 2.45, 2.2 and 2.25, and H to O within 1.3.", "film's_making": "The film is modelled by 7 cubic, periodic and stoichiometric cells of 156 atoms, with no surface and no hydrogen of their own. A learned potential cooled each from a melt, at 30 K/ps from 1,900 to 700 K, at no pressure. Most compositions were cooled more slowly, but those like this one then tend to crystallise. 1 more of this film's cells was dropped for beginning to crystallise. r²SCAN relaxed the cells to zero pressure, though a cube keeps a shear stress of about 1 GPa, and aged them: it put a vacancy (neutral, and +2) or a proton at each O, or a hydride beside each metal atom, relaxed, undid that and relaxed again, and kept any form that was over 0.04 eV lower with no O–O or metal–metal bond. A wider search can still find lower ones. A sputtered or ALD film isn't made so, and its structure may differ.", "known_errors": "An initial-state shift can have the wrong sign beside a defect: in our first 450 or so defects, r²SCAN's hole added 0.4 to 1.0 eV at a hydroxyl, and took 0.3 to 1.0 eV from a metal with trapped electrons, 0.2 ± 0.1 from a hydride's metal and 0.1 ± 0.2 from an O beside a vacancy. Beside a charged defect that was alone, with no free carriers, the shifts would be roughly 0.2 eV higher for each positive charge and lower for each negative one, which can be 100% of them, and that isn't added. The few drawn atoms leave the zero of the shifts with a hole unsure by about 0.04 eV, or 8% of a shift of 0.5 eV. In five defects' cells, a cutoff of 600 eV or four k-points moved r²SCAN's shifts by at most 0.01 eV, or 2% of their mean size. Between gases, such shifts were within about 5% of those of PySCF with all electrons, though each metal had only two or three gases. No larger cell was tried, and no second code has repeated a film.", "lab_check": "Against hydroxyls' measured O 1s shifts in eight crystalline hydroxides and oxyhydroxides, r²SCAN's were 14% (0.16 eV) off on average, mostly too small, which passes our bar of 25%. LAK's and HSE06's were 12% off. In amorphous InGaZnO₄, ZnGa₂O₄ and ZnAl₂O₄, seven separations of O 1s from a metal's line, less the same in that metal's own oxide, were 92% (0.23 eV) off in r²SCAN, which misses that bar, though the sources themselves scatter by 0.1 to 0.3 eV. The shifts of metal–metal bonds in GaSe and InSe had the right sign and were 33% too small, but are too few for a test. No shift at a vacancy or a hydride was checked.", "series": "XPS shifts: added H atoms in amorphous Ga–Zn oxide (Ga:Zn = 1:2)", "cell": {"name": "cell 7, site 122", "atoms_with_no_defect": "Ga24 Zn48 O84", "side_Å": 12.62, "film's_density_g/cm³": 5.14}, "charge": "−1", "hydrogen_is": "H on metal", "atoms_within_4_Å_of_the_defect_or_described_below,_by_their_numbers_in_this_cell,_xyz_in_Å": "H 156: 0.00 0.00 0.00; Ga 20: -0.51 -0.10 1.43; O 142: 1.22 -0.29 -1.87; Ga 18: 2.20 0.93 -0.90; O 87: 1.17 2.42 -0.62; O 78: -1.47 -1.70 1.65; O 110: -1.28 1.44 2.16; Zn 68: -0.25 0.32 -2.90; O 94: 0.78 -0.35 2.82; O 130: -1.55 1.55 -1.99; O 109: 1.72 -2.34 0.75; Zn 43: 1.89 -1.99 -1.26; Ga 11: 2.34 -0.96 1.82; O 122: 3.02 0.38 0.70; Zn 65: 0.07 2.79 -2.16; Zn 41: -3.07 1.34 1.10; O 118: -3.58 -0.26 0.07; Zn 55: -3.20 0.46 -1.78; Zn 37: -0.34 -3.29 1.80; Ga 19: -3.15 -1.87 0.95; Zn 54: 0.30 1.75 3.48; O 98: 1.86 2.36 2.53; Zn 59: 2.05 3.29 0.83", "about_this_form": ["This form came from a search for H on metal, which usually isn't the lowest at this charge: in r²SCAN a hydroxyl beside a metal–metal bond is often lower.", "The film doesn't go back once this defect is undone, so its changes include a lasting rearrangement."], "atoms": [{"line": "O 1s of atom 142", "is": "the most changed O within 4 Å", "neighbours_(and_how_many_O_each_metal_has)": "Ga at 1.84 Å (4 O), Zn at 1.89 Å (4 O), Zn at 1.92 Å (4 O); H at 2.26 Å", "from_the_defect_Å": 2.26, "in_the_perfect_film": "Ga at 1.92 Å (4 O), Ga at 1.98 Å (4 O), Zn at 2.02 Å (4 O), Zn at 2.07 Å (4 O)", "moved_from_there_Å": 0.95, "initial-state_shift_in_r²SCAN_eV": -0.55, "of_which_the_change_from_the_perfect_film_eV": -1.78, "shift_with_the_hole_eV": {"r²SCAN": -0.44, "LAK": -0.45, "HSE06": -0.48}}, {"line": "Ga 2p of atom 20", "is": "the nearest metal to an H on metal", "neighbours": "O at 1.87, 1.89 and 1.91 Å; H at 1.52 Å; nearest metal Zn at 2.87 Å", "from_the_defect_Å": 1.52, "in_the_perfect_film": "O at 1.81, 1.84, 1.88 and 1.98 Å; nearest metal Zn at 2.77 Å", "moved_from_there_Å": 2.06, "initial-state_shift_in_r²SCAN_eV": -0.02, "of_which_the_change_from_the_perfect_film_eV": -0.6, "shift_with_the_hole_eV": {"r²SCAN": -0.13, "LAK": -0.13, "HSE06": -0.18}}], "other_atoms_within_4_Å": {"columns": "the atom (and its neighbours), its distance from the defect in Å, its initial-state shift in r²SCAN, and the change in that from the perfect film, in eV", "rows": ["Ga 18 (4 O) 2.55 -0.29 -0.74", "O 87 (GaZn2) 2.76 -0.57 -0.45", "O 78 (Ga2Zn, was GaZn2) 2.79 0.23 0.43", "O 110 (GaZn3) 2.89 -0.02 -0.58", "Zn 68 (4 O) 2.93 -0.26 -0.54", "O 94 (Ga2Zn2, was GaZn2) 2.95 0.44 0.45", "O 130 (Zn4, was GaZn3) 2.96 -0.40 -0.98", "O 109 (GaZn3, was GaZn2) 3.00 -0.26 0.23", "Zn 43 (4 O) 3.02 -0.48 -0.55", "Ga 11 (4 O) 3.12 -0.07 -0.02", "O 122 (Ga2Zn, was Ga2Zn2) 3.12 0.03 -0.47", "Zn 65 (4 O) 3.52 -0.03 -0.05", "Zn 41 (4 O) 3.53 -0.06 -0.15", "O 118 (GaZn3) 3.59 0.38 -0.02", "Zn 55 (4 O) 3.69 -0.16 -0.07", "Zn 37 (5 O, was 4 O) 3.77 -0.25 0.19", "Ga 19 (4 O) 3.79 0.03 0.12", "Zn 54 (5 O, was 4 O) 3.91 0.02 0.16", "O 98 (GaZn2) 3.93 -0.66 0.30", "Zn 59 (4 O) 3.97 -0.15 0.01"]}, "initial-state_shifts_in_r²SCAN_of_the_cell's_84_O": {"mean_change_from_the_perfect_film_of_the_10_within_4_Å_eV": -0.29, "greatest_eV": {"here": 0.97, "at_the_same_sites_in_the_perfect_film": 1.23}, "number_over_+0.8_eV": {"here": 1, "at_the_same_sites_in_the_perfect_film": 1}}, "rough_addition_to_the_shifts_beside_the_defect_if_it_were_alone,_with_no_background_or_free_carriers,_as_a_point_charge_in_the_film's_calculated_static_permittivity_eV": -0.25, "mean_seconds_for_one_hole_on_16_vCPUs,_with_the_last_two_starting_from_r²SCAN's_orbitals": {"the start in PBEsol": 186, "r²SCAN": 252, "LAK": 308, "HSE06": 2052}, "run_times": ["r²SCAN ground state, with core levels and field gradients, in VASP, 2 runs (156 to 157 atoms): 470 to 551 s each on 16 vCPUs (AMD EPYC).", "single points with a core hole in r²SCAN, then LAK, then HSE06, in VASP, 2 runs (157 atoms): 1,695 to 3,904 s each on 16 vCPUs (AMD EPYC).", "LAK ground state, with core levels and field gradients, in VASP (157 atoms): 494 s on 16 vCPUs (Intel Xeon).", "HSE06 ground state, with core levels and field gradients, in VASP (157 atoms): 1,928 s on 16 vCPUs (AMD EPYC)."]}